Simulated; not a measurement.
{"formula": "AuCrF6", "space_group": "R-3", "property": "refractive index and optical absorption", "method": {"name": "r²SCAN+U by independent particles, moved to HSE06's gap, without excitons, local fields, phonons or spin–orbit coupling", "program": "dft", "known_error": "We have no test on magnets, and in our tests on 54 other crystals with direct gaps over 1.2 eV, it missed the refractive index measured below the gap by 3% on average."}, "notes": ["The onsets share the error of HSE06's gap. In our tests on 44 magnetic insulators of 3d metals, HSE06 missed the measured gap, mostly an edge of absorption, by 0.7 eV on average, and was usually too wide.", "Coordinates of k are in the reciprocal axes of the conventional cell.", "The remaining notes are on the crystal's structure and ground state.", "r²SCAN+U can choose the wrong magnetic order, or give one to a crystal that really has none."], "caution": "Some of these results are doubtful; see the notes after them.", "structure": {"cell": {"a": 4.986, "c": 13.943}, "sites": [["Cr", "3a", 0, 0, 0], ["Au", "3b", 0, 0, 0.5], ["F", "18f", 0.0271, 0.3546, 0.745]], "relaxed_in": "r²SCAN+U (U = 1 eV on Cr)", "starting_structure": "a guess, made by putting other elements into a structure that a learned potential had relaxed, and scaling its cell"}, "values": {"refractive_index_at_long_wavelengths": 2.15, "electronic_permittivity": 4.6, "refractive_index_at_589_nm": 2.83, "refractive_index_at_589_nm_by_polarisation": {"across c": 2.73, "along c": 3.01}, "birefringence_at_long_wavelengths": 0.103, "birefringence_at_589_nm": 0.285, "abbe_number": null, "onset_of_direct_absorption_at_1_per_μm_eV": 2.36, "onset_above_band_gap_eV": 0.04, "onset_of_direct_absorption_at_10_per_μm_eV": 2.37, "direct_absorption_at_589_nm_per_μm": 0, "efficiency_of_an_ideal_solar_cell_0.5_μm_thick_by_direct_absorption_percent": 13.3}, "ground_state": {"method": "r²SCAN+U", "program": "dft", "energy_above_hull_meV_per_atom": 80, "magnetic_order": "ferrimagnetic"}, "notes_on_the_results": {"notes": ["Every transition is moved up by 1.21 eV, which makes the least direct gap 2.36 eV, as in HSE06. The band gap in HSE06 is 2.32 eV, and without phonons nothing is absorbed between the two.", "The transition across r²SCAN+U's least direct gap, at the zone-boundary point k = (0.5, 0, 0.5), is weak: its Kane energy 2|p|²/m is 0.29 eV, as a mean over polarisations (0.20 across c and 0.48 along c). No transition at that point up to 3.0 eV higher has a mean Kane energy of 1 eV. But absorption is strong just above that gap, so the transition across the least direct gap doesn't describe the edge.", "Up to 9 eV, the mean ε₂, smoothed by 0.1 eV, has peaks of 14 at 2.6 eV, 1.7 at 4.0 eV, 3.0 at 5.0 eV and 3.1 at 7.1 eV.", "The mean index rises by 0.5293 from 656 to 486 nm, for an Abbe number of 3.5, which doesn't count, since the crystal absorbs at or near those wavelengths.", "Sunlight (AM1.5G) offers 8.7 mA/cm² above the band gap of 2.32 eV, of which a film 500 nm thick on a mirror, with no reflection at its front, absorbs 7.2. With only the radiative loss of a perfect absorber with that gap, a film's efficiency would be 13.3%. That is as uncertain as the absorption near the edge.", "The shift exceeds the gap that it corrects, so the strength of the absorption near the edge is uncertain. Where that absorption is strong, the index is uncertain too, even at long wavelengths. In a magnet one shift for all transitions is crude, and those within an ion's own shell, which colour many such crystals, are missing. If p, d or f levels of Au form a band edge, spin–orbit coupling mixes them, which can brighten a weak or forbidden transition, though not one that parity forbids.", "The remaining notes are on the crystal's structure and ground state.", "The crystal has moments on Au, which has no U, and in our tests on such compounds the gap in r²SCAN+U was typically a third of HSE06's."]}, "run_times": {"this_property": ["HSE06 single point with band energies (8 atoms, 81 k-points, bands at 5 k-points, spin-polarised): 21 s on 16 vCPUs (AMD EPYC).", "r²SCAN+U single point with independent-particle optics (8 atoms, 432 k-points, 66 bands, k·p interpolation between the k-points, spin-polarised): 65 s on 4 vCPUs (AMD EPYC).", "r²SCAN+U single point with independent-particle optics (8 atoms, 432 k-points, 1 k-point for the optics, 16 empty bands, spin-polarised): 48 s on 4 vCPUs (AMD EPYC).", "Together these used 13 vCPU-minutes."]}}